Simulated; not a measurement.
{"formula": "Zn7Mo6O24", "space_group": "P-1", "property": "altermagnetism and spin splitting", "method": {"name": "r²SCAN+U (U = 2.7 eV on Mo)", "program": "dft", "known_error": "Its classing of a given order agreed with a second analysis for all 137 antiferromagnets in our tests, so it is as sure as the calculated order and structure."}, "notes": ["The remaining notes are on the crystal's structure and ground state.", "The gap in r²SCAN+U may be too narrow, but a U on Mo or W can also open a gap in a crystal that is really a metal.", "r²SCAN+U can choose the wrong magnetic order, or give one to a crystal that really has none.", "A U can give moments to a compound with one d electron that really has none, as it does the metal SrVO₃, and VO₂, whose ions really pair."], "values": {"is_altermagnet": false, "largest_spin_moment_within_a_sphere_μB": 0.43}, "structure": {"cell": {"a": 6.99, "b": 8.171, "c": 9.907, "alpha": 103.95, "beta": 105.17, "gamma": 100.94}, "sites": [["Zn", "1a", 0, 0, 0], ["Zn", "2i", 0.0424, 0.6966, 0.5091], ["Zn", "2i", 0.2673, 0.7769, 0.2766], ["Zn", "2i", 0.3854, 0.4517, 0.1057], ["Mo", "2i", 0.0971, 0.5935, 0.8418], ["Mo", "2i", 0.227, 0.149, 0.7726], ["Mo", "2i", 0.4088, 0.226, 0.3849], ["O", "2i", 0.0182, 0.2213, 0.6783], ["O", "2i", 0.0599, 0.55, 0.6454], ["O", "2i", 0.1121, 0.8086, 0.9502], ["O", "2i", 0.1477, 0.536, 0.1484], ["O", "2i", 0.1767, 0.9269, 0.6841], ["O", "2i", 0.229, 0.1772, 0.9578], ["O", "2i", 0.2408, 0.2795, 0.4792], ["O", "2i", 0.2862, 0.0113, 0.2588], ["O", "2i", 0.3312, 0.5233, 0.9155], ["O", "2i", 0.3502, 0.7613, 0.4839], ["O", "2i", 0.4459, 0.3688, 0.2825], ["O", "2i", 0.4703, 0.253, 0.7673]], "relaxed_in": "r²SCAN+U (U = 2.7 eV on Mo)", "starting_structure": "a calculated one from the Materials Project"}, "ground_state": {"method": "r²SCAN+U", "program": "dft", "energy_above_hull_meV_per_atom": 65, "magnetic_order": "antiferromagnetic"}, "notes_on_the_results": {"notes": ["In the calculated order, spins are opposed in all of the Mo1–Mo1 pairs at 4.21 Å. An element's sites are numbered as they come in the structure. The real crystal's pattern can be another.", "It isn't an altermagnet, since an inversion takes one spin's atoms to the other's, which makes the two spins' bands the same at every k-point. None of the orders that were searched is one."]}}